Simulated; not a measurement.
{"formula": "ScPdPt", "space_group": "Cmcm", "property": "orbital make-up of the electronic states", "method": {"name": "r²SCAN, with Löwdin's projections of the states", "program": "our DFT code", "known_error": "In our tests on 61 crystals, our DFT code and VASP agreed within 0.05 eV on a centre and 1 point on a share nine times in ten, but another choice of orbitals often changes a share by 10 to 60% of itself, and typically moves a centre by 0.1 eV, or by 0.3 for an early metal's d and 0.7 for a metal's p."}, "notes": ["Our DFT code projects the states on free atoms' orbitals, made orthogonal by Löwdin's method, and our own script averages over energy, so counts and shares are approximate.", "A shell's centre is the mean energy of the middle 80% of its filled states, over all its element's atoms, and its marks are the means around their 10% and 90% points. Its count includes its share of the bonds, so a formally empty shell has one too.", "Energies are from the Fermi level, and states are counted down to −12 eV, or −17 for Sc 3d. A shell may have gaps between its marks, so its centre is a mean and needn't be a level. Weight in a distant band can pull a mark far out, and the centre too.", "Densities of states are of both spins, and are converged to about 5%, except beside narrow peaks and in dips. Those at the Fermi level are averaged over about 0.1 eV, so beside a steep edge they take in its tail.", "The rest of the states lies in shells that aren't named, such as most elements' outer s, or in no orbital, as between the atoms. Most metals' empty p shells aren't projected on, so their neighbours' counts and shares take in part of that weight.", "The d shell of Sc is wide enough to take in part of the neighbours' states, so its weight in the filled states and at the Fermi level can be too high.", "These states are calculated without spin–orbit coupling, which would split Pt 5d."], "structure": {"cell": {"a": 4.407, "b": 8.549, "c": 5.425}, "sites": [["Sc", "4c", 0, 0.3042, 0.25], ["Pd", "4a", 0, 0, 0], ["Pt", "4c", 0, 0.6168, 0.25]], "relaxed_in": "r²SCAN", "starting_structure": "a calculated one from the Alexandria database"}, "values": {"filled_shells": {"Sc 3d": {"electrons_per_atom": 1.7, "centre_eV": -2.84, "lower_mark_eV": -5.1, "upper_mark_eV": -0.5}, "Pd 4d": {"electrons_per_atom": 9.3, "centre_eV": -2.94, "lower_mark_eV": -4.9, "upper_mark_eV": -1.4}, "Pt 5d": {"electrons_per_atom": 9.1, "centre_eV": -3.42, "lower_mark_eV": -4.9, "upper_mark_eV": -1.7}}, "states_at_the_fermi_level_per_eV_per_atom": 0.38, "mean_states_per_eV_per_atom_in_ranges_from_the_fermi_level": {"−1.5 to 0 eV": 0.54, "−0.3 to 0 eV": 0.36, "0 to 0.3 eV": 0.41, "0 to 1.5 eV": 0.56}, "shares_at_the_fermi_level_percent": {"Sc 3d": 38, "Pd 4d": 18, "Pt 5d": 10, "the rest": 34}, "states_at_the_fermi_level_per_eV_per_atom_of_its_element": {"Sc 3d": 0.43, "Pd 4d": 0.2, "Pt 5d": 0.12}}, "ground_state": {"method": "r²SCAN", "program": "our DFT code", "energy_above_hull_meV_per_atom": 39, "magnetic_order": "none"}, "notes_on_the_results": {"notes": ["Within 1.5 eV of the Fermi level the density of states, per eV and atom and averaged over about 0.1 eV, is highest (1.77) at the lower end of that range. Within 1.5 eV of the Fermi level it is lowest (0.35) at −0.15 eV.", "The remaining notes are on the crystal's structure and ground state.", "The crystal's relaxation began in space group Pnma with 12 atoms in the primitive cell, and ended within 0.03 Å of the higher symmetry of space group Cmcm."]}, "run_times": {"this_property": ["Our DFT code, r²SCAN single point with density of states (6 atoms, 567 k-points, 3,468-point k-mesh for the density of states): 23 s on 16 vCPUs (Intel Xeon)."]}}